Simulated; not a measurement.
{"formula": "AgGa3Al12", "space_group": "P4/mmm", "property": "optical response and colour of a metal", "method": {"name": "r²SCAN", "program": "dft", "known_error": "In our tests on 21 metals, its reflectance near 633 nm missed the measured one by 4 percentage points in the median, but by 19 to 28 in copper, TiN and AuAl₂, and in an earlier test by 38 in VN."}, "notes": ["The spectrum is that of independent particles, without local fields or spin–orbit coupling. The free electrons' damping isn't calculated, but taken as 0.1 eV. The transitions between bands are smeared by 0.1 eV, and their lifetimes, which would smooth peaks and dips, are left out.", "A reflectance is a flat surface's at normal incidence, and the colour is that of its mirror reflection in daylight. They and ε are means over polarisations. The film is free-standing and has that mean ε, and the sunlight is AM1.5G. The sphere is far smaller than the wavelength, and a value for a range is a mean over photon energy.", "The lowest plasmon is taken as the first energy at which ε₁ rises through zero with an ε₂ under 2, or under 5 if that zero is sharp. The strongest peak of energy loss can lie far higher. Over 8 eV ε₁ often grazes zero, so the plasmon can be many eV wide, and another zero could have counted. Its energy hasn't been tested against measurement."], "values": {"unscreened_plasma_energy_of_free_electrons_eV": 9.13, "least_unscreened_plasma_energy_over_polarisations_eV": 7.35, "polarisation_of_plasmon_and_onset": "across c", "lowest_plasmon_eV": 15.08, "interband_onset_eV": null, "reflectance_percent": {"450 nm": 92, "550 nm": 93, "633 nm": 93, "650 nm": 93}, "permittivity_at_633_nm": {"ε1": -55, "ε2": 15}, "interband_ε2": {"0.5 eV": 310, "0.75 eV": 130, "1 eV": 74, "1.25 eV": 45, "1.5 eV": 32, "2 eV": 13, "3 eV": 4.9, "5 eV": 1.3}, "plasmonic_quality_−ε1/ε2_at_633_nm": 3.6, "colour_CIELAB": {"L*": 97, "a*": 0, "b*": 0, "C*": 0}, "sunlight_absorbed_by_an_opaque_piece_percent": 7, "daylight_through_a_10_nm_film_percent": 10, "width_of_hyperbolic_range_eV": 0.0, "absorption_of_a_small_sphere_in_water_um2_per_um3": {"400 to 700 nm": 2.2, "700 to 1350 nm": 0.51}, "mean_interband_ε2_from_800_to_2500_nm": 97}, "structure": {"cell": {"a": 4.919, "c": 11.04}, "sites": [["Ag", "1a", 0, 0, 0], ["Ga", "1b", 0, 0, 0.5], ["Ga", "2g", 0, 0, 0.2508], ["Al", "1c", 0.5, 0.5, 0], ["Al", "1d", 0.5, 0.5, 0.5], ["Al", "2h", 0.5, 0.5, 0.2493], ["Al", "4i", 0, 0.5, 0.1255], ["Al", "4i", 0, 0.5, 0.3742]], "relaxed_in": "r²SCAN", "starting_structure": "a calculated one from the Alexandria database"}, "ground_state": {"method": "r²SCAN", "program": "dft", "energy_above_hull_meV_per_atom": 129, "magnetic_order": "none"}, "notes_on_the_results": {"notes": ["The free electrons' plasma energy is 9.13 eV (9.9 across c and 7.3 along c). The plasmon is given for light polarised across c, where the crystal conducts best. With the transitions between bands, the lowest plasmon lies at 15.08 eV, where that polarisation's ε₁ rises through zero and ε₂, with the free electrons' part, is 0.16.", "For light polarised across c, the ε₂ of the transitions between bands is already over 1 at 0.3 eV, the lowest energy that is looked at, so no onset is given. A clear window, in which it stays under 1 just above the plasmon, is looked for only where the plasmon lies under 5 eV.", "At 633 nm, depending on the polarisation, it reflects 95% across c and 91% along c, a contrast of 4 points.", "The absorption of a small sphere of it in water has no strong, clear peak between 0.5 and 5 eV, but rises to 33 μm² per μm³ by 5 eV. The sphere's plasmon needs ε₁ near −3.5 and a small ε₂."]}, "run_times": {"this_property": ["r²SCAN single point with independent-particle optics (16 atoms, 256 k-points, 128-point k-mesh for the optics, 131 bands, k·p interpolation between the k-points): 4.1 min on 4 vCPUs (Intel Xeon)."]}}